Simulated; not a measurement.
{"formula": "BaCu2Ga", "space_group": "R-3m", "property": "optical response and colour of a metal", "method": {"name": "r²SCAN", "program": "dft", "known_error": "In our tests on 21 metals, its reflectance near 633 nm missed the measured one by 4 percentage points in the median, but by 19 to 28 in copper, TiN and AuAl₂, and in an earlier test by 38 in VN."}, "notes": ["The spectrum is that of independent particles, without local fields or spin–orbit coupling. The free electrons' damping isn't calculated, but taken as 0.1 eV. The transitions between bands are smeared by 0.1 eV, and their lifetimes, which would smooth peaks and dips, are left out.", "A reflectance is a flat surface's at normal incidence, and the colour is that of its mirror reflection in daylight. They and ε are means over polarisations. The film is free-standing and has that mean ε, and the sunlight is AM1.5G. The sphere is far smaller than the wavelength, and a value for a range is a mean over photon energy. The dip is the lowest clear local minimum from 390 to 750 nm, and its place is only rough.", "r²SCAN puts the filled d bands of Cu too high, so any transitions from them begin too low, in a true metal by some tenths of an eV.", "The lowest plasmon is taken as the first energy at which ε₁ rises through zero with an ε₂ under 2, or under 5 if that zero is sharp. The strongest peak of energy loss can lie far higher."], "structure": {"cell": {"a": 4.276, "c": 17.022}, "sites": [["Ba", "3a", 0, 0, 0], ["Cu", "6c", 0, 0, 0.1852], ["Ga", "3b", 0, 0, 0.5]], "relaxed_in": "r²SCAN", "starting_structure": "a calculated one from the Materials Project"}, "values": {"unscreened_plasma_energy_of_free_electrons_eV": 5.21, "least_unscreened_plasma_energy_over_polarisations_eV": 2.27, "polarisation_of_plasmon_and_onset": "across c", "lowest_plasmon_eV": 3.01, "interband_onset_eV": null, "width_of_clear_window_above_plasmon_eV": 0.0, "reflectance_percent": {"450 nm": 43, "550 nm": 61, "633 nm": 62, "650 nm": 60}, "permittivity_at_633_nm": {"ε1": -7.8, "ε2": 13}, "dip_in_reflectance": {"wavelength_nm": 400, "reflectance_percent": 24}, "interband_ε2": {"0.5 eV": 28, "0.75 eV": 23, "1 eV": 20, "1.25 eV": 13, "1.5 eV": 10, "2 eV": 12, "3 eV": 4.1, "5 eV": 3.6}, "plasmonic_quality_−ε1/ε2_at_633_nm": 0.58, "colour_CIELAB": {"L*": 81, "a*": -2, "b*": 17, "C*": 17}, "sunlight_absorbed_by_an_opaque_piece_percent": 40, "daylight_through_a_10_nm_film_percent": 45, "width_of_hyperbolic_range_eV": 0.0, "absorption_of_a_small_sphere_in_water_um2_per_um3": {"400 to 700 nm": 34, "700 to 1350 nm": 6.4}, "mean_interband_ε2_from_800_to_2500_nm": 18}, "ground_state": {"method": "r²SCAN", "program": "dft", "energy_above_hull_meV_per_atom": 5, "magnetic_order": "none"}, "notes_on_the_results": {"notes": ["The free electrons' plasma energy is 5.21 eV (6.2 across c and 2.3 along c). The plasmon is given for light polarised across c, where the crystal conducts best. With the transitions between bands, the lowest plasmon lies at 3.01 eV, where that polarisation's ε₁ rises through zero and ε₂, with the free electrons' part, is 3.5. With such a loss a zero counts only if its width is under a fifth of its energy, and this one's is 0.57 eV. By axis, the lowest plasmons are: 3.01 eV across c and none under 8 eV (a zero at 0.53 eV is too damped) along c.", "Up to 8 eV, the mean ε₂ of the transitions between bands has local peaks of 15 at 1.8 eV, 10 at 3.8 eV and 3.9 at 6.6 eV. For light polarised across c, the ε₂ of the transitions between bands is already over 1 at 0.3 eV, the lowest energy that is looked at, so no onset is given. It is over 1 at the plasmon, so no clear window, in which it would stay under 1, opens there.", "At 633 nm, by axis, ε is −11 + 13i across c and −0.84 + 14i along c. Depending on the polarisation, it reflects 68% across c and 49% along c, a contrast of 19 points.", "Between 0.5 and 5 eV, a small sphere of it in water absorbs with its most prominent peak at 2.76 eV, where its cross-section for each volume is 61 μm² per μm³ and ε is −2.9 + 3.6i for the polarisation that absorbs most. By 5 eV that cross-section has risen further, to 134. The sphere's plasmon needs ε₁ near −3.5 and a small ε₂.", "From 0.53 eV to 1.91 eV, ε₁ is negative for one polarisation and positive for another, and that is the widest of several such stretches. But to count as hyperbolic it has to be larger in size than ε₂ in both, and no such range is 0.05 eV wide. Within that stretch it comes nearest at 1.52 eV, where ε is −13 + 9.6i across c and 5.9 + 14i along c."]}, "run_times": {"this_property": ["r²SCAN single point with independent-particle optics (4 atoms, 700 k-points, 31 empty bands): 16 min on 4 vCPUs (AMD EPYC)."]}}